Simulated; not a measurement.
{"formula": "As2S3", "space_group": "P-1", "property": "point defect", "of": {"defect": "interstitial H"}, "method": {"name": "r²SCAN+rVV10 supercell at one k-point, searched from several starting structures in PBEsol, corrected for its size, and set against HSE06's band edges", "program": "VASP 6.6.1, with our DFT code for the band edges and the permittivity, and pydefect 0.10.1 for the correction", "known_error": "This sort of defect wasn't checked systematically, but donors' levels deeper than 0.1 eV were 0.4 eV from measured ones on average, and anion vacancies' 0.6 eV; formation energies were 0.5 eV off for Schottky and Frenkel pairs, nearly all in halides, and a like calculation of neutral oxygen vacancies was 0.8 eV off."}, "notes": ["Charges from +1 to −1 were calculated, in a supercell of 60 atoms whose images lie 10.5 Å apart. There, at one mean-value k-point, away from Γ, VASP relaxed twelve defect structures with PBEsol, and then, with r²SCAN+rVV10, the best at each charge that the defect held. A relaxation stops, often at its first step in the second functional, once it is predicted to gain under 4 meV more in the first or 8 meV in the second, and that gain is counted. One that runs out of steps may have up to 50 meV left. The size correction (after Kumagai and Oba) uses a static permittivity of 5.6 to 9.5 by axis.", "H₂ is taken as no richer than at 1000 K and 1 bar, and all else is at 0 K. Steam and hydrogen's other gaseous compounds are counted only as solids at 0 K, so in a crystal that hydrogen reduces easily the true formation energy is higher.", "The remaining notes are on the crystal's structure and ground state.", "A real form can lie above another if it is made at high pressure or temperature. DFT can also misrank two forms, as r²SCAN puts rutile above anatase, and hcp Co above bcc.", "The gap in r²SCAN+rVV10 is typically 20 to 30% too narrow, by our tests."], "caution": "Some of these results are doubtful; see the notes after them.", "structure": {"cell": {"a": 5.759, "b": 8.807, "c": 10.266, "alpha": 77.9, "beta": 76.19, "gamma": 89.85}, "sites": [["As", "2i", 0.0648, 0.1369, 0.3318], ["As", "2i", 0.1881, 0.8271, 0.1626], ["As", "2i", 0.3766, 0.6764, 0.8339], ["As", "2i", 0.3911, 0.3616, 0.6723], ["S", "2i", 0.0543, 0.2759, 0.6262], ["S", "2i", 0.0985, 0.0804, 0.1213], ["S", "2i", 0.2475, 0.4236, 0.881], ["S", "2i", 0.2427, 0.3802, 0.2523], ["S", "2i", 0.311, 0.7761, 0.6228], ["S", "2i", 0.4986, 0.1182, 0.7556]], "relaxed_in": "r²SCAN+rVV10", "starting_structure": "a measured one from the Crystallography Open Database"}, "values": {"host_band_gap_eV": 2.64, "stable_charges": [1, 0, -1], "transition_levels": [{"charges": "+1/0", "above_valence_band_eV": 1.39, "below_conduction_band_eV": 1.25}, {"charges": "0/-1", "above_valence_band_eV": 1.61, "below_conduction_band_eV": 1.03}], "formation_energy_with_fermi_level_at_valence_band_top_eV": {"+1": 0.17, "0": 1.57, "-1": 3.17}, "formation_energy_with_fermi_level_in_mid_gap_eV": 1.49, "growth_for_these_energies": {"favours_the_defect": "most", "chemical_potentials_from_elements_at_0_K_eV": {"H": -0.71}, "in_equilibrium_with": ["H₂ gas at 1000 K and 1 bar"]}, "unpaired_electrons": {"+1": 0, "0": 1, "-1": 0}, "capture_of_a_carrier": {"charge_before": 0, "captures": "hole", "zero_phonon_line_eV": 1.39, "relaxation_energy_eV": 0.55, "mean_phonon_energy_meV": 20, "huang_rhys_factor": 27.7, "classical_barrier_to_nonradiative_capture_eV": 0.32, "emission_peak_if_radiative_eV": 0.84, "emission_width_at_300_K_eV": 0.41}}, "ground_state": {"method": "r²SCAN+rVV10", "program": "our DFT code", "energy_above_hull_meV_per_atom": 6, "magnetic_order": "none"}, "notes_on_the_results": {"notes": ["Aligned by the mean electrostatic potential, HSE06's valence-band top lies 0.31 eV below r²SCAN+rVV10's, and its conduction-band bottom 0.30 eV above r²SCAN+rVV10's, whose gap is 2.03 eV with the supercell's settings. Unless it is said below, a deep level stays put while those edges move, so its depth changes by that edge's shift.", "At a charge of +1, it has 1 S at 1.39 Å. At a charge of 0, with one unpaired electron and 63% of the atoms' spin on one As, it has 1 S at 1.36 Å. At a charge of −1, it has 1 As at 1.56 Å, and one S atom has moved 1.3 Å off its site.", "At a charge of 0 the defect can capture a hole from the valence-band top, which frees 1.39 eV. The atoms then move, by 6.3 amu^½ Å in mass-weighted distance, and give 0.55 eV to phonons, so the emission peaks at 0.84 eV. Of that relaxation, 0.04 eV is the correction for the cell's size, mostly for the ions' polarisation beyond it. The motion and its forces are only those within the cell. By the forces that set off that motion, the phonons' mean energy is 20 meV, and so the Huang–Rhys factor is 28. That makes the band 0.25 eV wide at half its height in the cold, and 0.41 eV at 300 K. The two states' parabolas cross 0.32 eV up, which is the classical barrier to capture without light. Any error in HSE06's gap passes into these energies. Stiff modes rule the phonons' mean energy, so the Huang–Rhys factor is a lower bound. In our tests in GaN, this method's emission peaks were 0.15 to 0.9 eV too low.", "The charge 0 is stable by only 0.11 eV, which is within this method's error, so it may not be stable at all. Only its likeliest places were calculated, so a lower one may have been missed. Only the nearest neighbours are listed, so longer bonds may be left out. HSE06 often makes so wide a gap too narrow, by a few tenths of an eV or, in the widest, by over 2 eV, so levels may lie further from one edge or both than is given, and one just inside the true gap may be missed. The edges' error also passes into the formation energies of charged states, and of those with a shallow or localised carrier.", "The remaining notes are on the crystal's structure and ground state.", "The crystal lies 6 meV per atom above another structure of this formula, a measured one (COD 9008211) in space group P2_1/c."]}, "run_times": {"this_property": ["Our DFT code, r²SCAN single point (20 atoms, 24 k-points): 14 s on 4 vCPUs (AMD EPYC).", "Our DFT code, r²SCAN single point (20 atoms, 84 k-points): 11 s on 16 vCPUs (AMD EPYC).", "Our DFT code, r²SCAN single point with band energies, 4 runs (20 atoms): from 8 s (24 k-points, bands at 30 k-points) to 17 s (24 k-points, bands at 85 k-points) on 16 vCPUs (AMD EPYC), summing to 44 s.", "Our DFT code, HSE06 single point with band energies (20 atoms, 24 k-points, bands at 3 k-points): 2.2 min on 32 vCPUs (AMD EPYC).", "Our DFT code, r²SCAN DFPT Γ-point phonons, permittivity and Born charges with their ground state (20 atoms, 36 k-points, further k-points of its own for the field's response): 1.7 min on 16 vCPUs (AMD EPYC).", "pydefect, finite-size charge corrections, 14 runs: 2 s each on 4 vCPUs (Intel Xeon), summing to 28 s.", "Its runs, timed or not, include those on the perfect crystal, and any on an element, but not those behind its hull of competing phases."]}}